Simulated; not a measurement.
{"formula": "Ba3RuN3", "space_group": "P6_3/m", "property": "relaxed structure and formation energy", "method": {"name": "r²SCAN", "program": "dft", "known_error": "On compounds other than oxides and halides in our tests, it missed measured formation enthalpies by 0.06 eV per atom and volumes by 1.6% on average. Its competing phases and elements may have used one too. Put on one zero, their energies agreed within 0.13 meV per atom in nine of ten, but about one magnetic run in fifty ended in another state."}, "notes": ["A learned potential took the relaxation's first steps, and DFT finished it. No distortion of lower symmetry was looked for, except any that an order of spins or orbitals brings, so the crystal may be unstable against one.", "The hull is built from a list of measured and predicted phases of these elements, in the same method. Most of those were relaxed by a learned potential and then loosely by DFT, which in a few left the potential's cell as it was.", "In our tests the cohesive energies of 22 transition metals missed by 0.4 eV per atom on average, and a compound carries its elements' errors in proportion.", "The formation energy is relative to bcc Ba, hcp Ru and N₂ molecules.", "Our list of phases has no other structure of this formula, so none was compared.", "The relaxed crystal is itself among the listed phases, one from the Materials Project.", "The calculation leaves out spin–orbit coupling, which is strong on Ru, and can change or remove the moments, and with them the order and any gap.", "r²SCAN can give a metal moments that are too large, or that the real one lacks, and can choose the wrong order."], "caution": "Some of these results are doubtful; see the notes after them.", "values": {"formation_energy_eV_per_atom": -0.677, "energy_above_hull_meV_per_atom": 0, "cohesive_energy_eV_per_atom": 4.5, "band_gap_eV": 0.0, "states_at_fermi_level_per_eV_per_atom": 0.15, "unenhanced_sommerfeld_coefficient_mJ_per_K2_per_mol_of_atoms": 0.35, "density_g_per_cm3": 5.66, "volume_Å3_per_atom": 23.27, "magnetic_order": "antiferromagnetic", "kind_of_order_is_decided_in_this_method": true, "net_moment_μB_per_formula_unit": 0.0, "dimensions_of_bonding": 3, "is_polar": false, "nearest_neighbours_Å": {"Ru–N": 1.84, "Ba–N": 2.83}, "neighbours": {"Ba": "5 N at 2.83 to 3.02 Å", "Ru": "3 N at 1.84 Å [RuN₃ trigonal plane]", "N": "1 Ru at 1.84 Å and 5 Ba at 2.83 to 3.02 Å"}, "shortest_distances_of_other_pairs_Å": {"Ba–Ru": 3.4, "Ba–Ba": 3.86}, "lowest_mixture_of_other_formulas": [{"formula": "Ba2RuN2", "space_group": "I4/mmm", "share_of_atoms": 0.714, "formation_energy_eV_per_atom": -0.549, "structure_is_from": "the Materials Project"}, {"formula": "Ba12N7", "space_group": "P2/m", "share_of_atoms": 0.16, "formation_energy_eV_per_atom": -0.624, "structure_is_from": "our own calculations"}, {"formula": "BaN2", "space_group": "C2/c", "share_of_atoms": 0.126, "formation_energy_eV_per_atom": -0.68, "structure_is_from": "the Materials Project"}], "energy_above_that_mixture_meV_per_atom": -100}, "structure": {"cell": {"a": 8.23, "c": 5.554}, "sites": [["Ba", "6h", 0.362, 0.0935, 0.25], ["Ru", "2c", "1/3", "2/3", 0.25], ["N", "6h", 0.1201, 0.6859, 0.25]], "relaxed_in": "r²SCAN", "before_relaxation": {"source": "a calculated one from the Materials Project", "space_group": "P6_3/m", "cell": {"a": 8.229, "c": 5.65}, "sites": [["Ba", "6h", 0.3617, 0.0951, 0.25], ["Ru", "2c", "1/3", "2/3", 0.25], ["N", "6h", 0.119, 0.6847, 0.25]]}}, "notes_on_the_results": {"notes": ["The states at the Fermi level are averaged over about 0.1 eV. Its bands overlap so little that this average may be what gives it most of them, so they and the Sommerfeld coefficient are only rough.", "Through its 5 N, Ba shares edges with 6 Ba and 1 Ru, and corners with 8 Ba (Ba–N–Ba 83 to 175°) and 3 Ru. Through its 3 N, Ru shares edges with 3 Ba, and corners with 9 Ba.", "It has no gap, as the valence and conduction bands overlap, by at least 0.18 eV.", "Its bands, in r²SCAN, touch or overlap only slightly, and that functional can close a real gap."]}, "run_times": {"relaxation_and_ground_state": ["r²SCAN single point, 2 runs (14 atoms): 9 s (175 k-points, light settings) and 13 s (36 k-points, spin-polarised) on 4 vCPUs (AMD EPYC).", "r²SCAN single point, 12 runs (spin-polarised): from 8 s (14 atoms, 175 k-points, light settings) to 47 s (28 atoms, 144 k-points) on 16 vCPUs (AMD EPYC), summing to 4.7 min.", "r²SCAN relaxation, 4 runs (spin-polarised): from 17 s (14 atoms, 175 k-points, 6 steps) to 34 s (28 atoms, 36 k-points, 7 steps) on 16 vCPUs (AMD EPYC), summing to 1.9 min.", "r²SCAN single point with band energies, 3 runs (28 atoms, 144 k-points, spin-polarised): from 39 s (bands at 25 k-points) to 84 s (bands at 68 k-points) on 16 vCPUs (AMD EPYC), summing to 2.8 min.", "Together these used 2.5 vCPU-hours."]}}